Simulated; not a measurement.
{"formula": "Ni3Ge", "space_group": "P6_3/mmc", "property": "Bader charges", "method": {"name": "r²SCAN, with Bader's analysis of the density", "program": "our DFT code", "known_error": "In our tests on over 100 crystals, our DFT code's and VASP's mean charges of an element differed by 0.01 e in the median, and by about 0.3 e at most, in perchlorates, where our DFT code's match a calculation with all the electrons."}, "notes": ["A Bader charge is not an oxidation state: in a salt it's usually smaller, and in an alloy it also counts how the atoms share the space.", "Our own script averages the atoms' charges, and gives any maximum of the density on a bond between two like atoms of a non-metal or metalloid to those atoms.", "Electrons between the atoms, as in an electride, count as an atom's unless the density has a maximum there."], "values": {"mean_charges_e": {"Ni": -0.06, "Ge": 0.18}, "mean_basin_volumes_Å3": {"Ni": 10.6, "Ge": 12.4}}, "structure": {"cell": {"a": 5.022, "c": 4.04}, "sites": [["Ni", "6h", 0.8339, 0.6678, 0.25], ["Ge", "2c", "1/3", "2/3", 0.25]], "relaxed_in": "r²SCAN", "starting_structure": "a calculated one from the Open Quantum Materials Database"}, "ground_state": {"method": "r²SCAN", "program": "our DFT code", "energy_above_hull_meV_per_atom": 34, "magnetic_order": "none"}, "notes_on_the_results": {"notes": ["The remaining notes are on the crystal's structure and ground state.", "The crystal lies 34 meV per atom above another structure of this formula, one from the Materials Project in space group Pm-3m."]}, "run_times": {"this_property": ["Our DFT code, r²SCAN single point with Bader charges (8 atoms, 1,200 k-points): 19 s on 4 vCPUs (AMD EPYC)."]}}